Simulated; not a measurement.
{"material": "amorphous SiO₂/largely crystalline HfO₂ with an oxide layer of 75% Li and 25% Ba", "family": "dipole layers between amorphous silica and largely crystalline hafnia", "design": {"dopant": "Li", "codopant": "Ba", "share": 25}, "added_cations_1e14_per_cm2": {"Ba": 1.81, "Li": 5.44}, "method": "Learned potentials made this structure. NEP89 quenched the two films, and PET-MAD relaxed them, and then, with every mass set to 25 u, melted the middle of the stack at 5000 K, held it at 3200 K for 4.5 ps, cooled it to 1400 K in 9 ps and then to 100 K, and relaxed it. r²SCAN at 500 eV (PAW, Γ point, dipole correction) then relaxed it for up to 12 steps, towards 0.12 eV/Å. Atoms tagged 0 stayed where the potentials put them, and those tagged 2 moved as one body. The undoped stacks' and crystalline oxides' values were calculated beforehand in the DFT code, with the same PAW files. A threshold shift is the vacuum step of a blank, which is the same stack with a layer of HfO₂, less this stack's.", "check_against_measurements": "This method missed its check: for six elements, differences between mean shifts were 0.32 V off, where 0.25 was allowed and predicting no change gives 0.44. That supports a large change's direction, and not its size. The other quantities are unchecked. No measured shift was compared for Ba. No measured shift was compared for Li.", "limits": "There is no silicon channel, gate metal or fixed charge, and the layer was put at the interface by hand. The potentials have no explicit long-range electrostatics. PET-MAD's energies favour large dipoles more than r²SCAN's do, so it probably exaggerates differences between layers. The slab's free faces can set its gap. The melt's height is fixed by an assumed volume for each oxide, which the added thickness mostly repeats.", "note": "This is one small glass. Its step scatters from glass to glass by 0.6 to 1.2 V, depending on the layer, so only the mean of many is a prediction. A state's shares are as the DFT code divides it among the atoms, and another division would give other shares.", "zero_of_the_shifts": "The blank only adds HfO₂ to HfO₂, which should shift nothing, yet its vacuum step lies 0.26 ± 0.05 V from that of the stack with no layer, for an unknown cause. So the zero of these shifts is unsure by about that much, and those from the blank were mostly more negative than the measured ones.", "threshold_shift_of_all_cells_V": {"mean": -1.077, "standard_error": 0.077, "cells": 126, "mean_from_the_stack_with_no_layer": -0.805}, "r2SCAN": {"vacuum_step_hafnia_less_silica_eV": 0.262, "slab_gap_eV": 3.96, "highest_filled_state_shares": {"Si": 0.0, "O": 0.95, "Hf": 0.05, "Li": 0.0, "Ba": 0.0}, "lowest_empty_state_shares": {"Si": 0.24, "O": 0.69, "Hf": 0.01, "Li": 0.05, "Ba": 0.01}, "threshold_shift_V": -2.283, "largest_force_left_eV_per_angstrom": 0.102, "dopants": {"Ba": {"effective_coordination_number": 4.6, "oxygen_bond_angstrom": 2.655, "share_of_its_oxygens_on_Si": 0.36, "share_of_its_oxygens_on_Hf": 1.0}, "Li": {"effective_coordination_number": 2.87, "oxygen_bond_angstrom": 1.909, "share_of_its_oxygens_on_Si": 0.77, "share_of_its_oxygens_on_Hf": 0.38}}, "Si_O_Si_bridges": 39, "oxygens_on_one_Si": 19, "O_O_bonds": 0}, "structure_from_the_learned_potentials": {"cell_angstrom": [10.5, 10.5, 28.0], "elements": "Si O O Si O O Si O O O O O O O O O O O Si Si O Si O O O O Si Si O O Si O O Si Si O Si O Si Si O O O O Si Si O O O O O O O Si Si O O O Si Si Si O O Si O O O Si O O O Si O Hf Hf O Hf O O O Hf O O Hf O O O O O O Hf Hf Hf O O O O Hf O Hf Hf O O Hf Hf O O Hf O Hf Hf O Hf O Hf O Hf O O O O O Hf O O Hf O O O Hf O O O O O O O O O O O Hf O Hf Li Ba O Li Ba O Li O O Li Li O Li", "tags": "1101100101110010011011110110010001000101000001111001001000110110100010101112221221122122211212112222111212211222211211112211221211212112212211121111111111111", "positions_angstrom": [[2.516, 3.523, 14.167], [3.502, 6.73, 9.825], [6.627, 9.704, 5.471], [0.054, 1.204, 11.195], [7.747, 6.257, 12.388], [6.718, 4.893, 7.665], [4.509, 2.993, 8.378], [5.903, 2.89, 9.217], [7.6, 8.615, 7.763], [0.173, 7.536, 19.104], [6.754, 7.267, 10.055], [10.073, 0.025, 10.15], [5.556, 5.339, 5.328], [1.045, 4.351, 5.988], [3.943, 9.829, 9.918], [8.348, 3.036, 8.328], [1.243, 9.675, 5.602], [7.499, 4.741, 10.224], [1.16, 5.259, 12.113], [0.204, 8.68, 6.378], [1.274, 4.092, 13.238], [5.992, 1.872, 15.596], [3.834, 3.001, 13.449], [1.306, 8.589, 10.475], [4.457, 6.346, 7.447], [2.586, 4.483, 15.456], [3.974, 6.58, 11.438], [7.862, 9.688, 6.548], [9.864, 2.401, 6.291], [10.386, 6.152, 12.577], [4.021, 10.445, 8.488], [7.293, 3.114, 5.88], [2.915, 6.08, 5.354], [0.692, 3.144, 9.942], [3.371, 5.82, 8.51], [4.822, 3.277, 6.798], [7.117, 3.914, 8.908], [7.129, 9.824, 10.182], [1.555, 5.878, 6.244], [6.841, 5.977, 11.07], [3.652, 4.265, 8.927], [3.831, 10.454, 5.367], [1.917, 5.953, 7.825], [3.85, 1.557, 8.577], [6.113, 4.17, 6.326], [0.545, 9.137, 18.674], [5.293, 5.599, 11.43], [2.614, 5.99, 12.146], [6.618, 1.035, 16.826], [1.891, 1.73, 6.22], [5.171, 9.845, 7.506], [1.518, 1.868, 10.662], [8.015, 0.734, 7.036], [0.844, 2.901, 6.725], [8.984, 6.092, 13.503], [9.223, 9.119, 5.87], [2.683, 10.059, 7.652], [0.941, 3.118, 8.338], [0.041, 8.986, 9.636], [7.649, 8.506, 9.43], [2.395, 0.167, 6.165], [0.979, 4.581, 10.62], [1.887, 2.045, 14.601], [8.362, 2.306, 6.857], [10.309, 1.014, 12.741], [4.749, 7.971, 5.448], [0.517, 7.113, 5.987], [4.431, 6.442, 5.833], [9.182, 8.116, 9.835], [0.293, 8.938, 7.985], [9.762, 2.514, 10.503], [5.069, 9.499, 5.907], [5.701, 0.913, 14.316], [6.838, 1.87, 18.689], [8.743, 0.067, 16.993], [3.641, 9.127, 20.853], [4.759, 7.379, 21.142], [6.124, 0.376, 22.614], [3.099, 10.294, 15.584], [3.64, 5.632, 20.853], [4.756, 0.378, 21.139], [7.39, 5.77, 16.529], [7.658, 0.007, 18.842], [7.422, 9.121, 22.242], [3.641, 2.13, 20.851], [3.124, 0.111, 12.513], [8.892, 5.625, 20.854], [6.168, 2.122, 20.656], [8.566, 0.372, 22.664], [5.032, 7.325, 19.036], [8.364, 4.013, 16.397], [2.174, 9.126, 22.246], [0.603, 5.622, 18.563], [3.317, 3.88, 22.666], [8.713, 0.601, 15.015], [4.824, 3.867, 18.982], [8.566, 3.87, 22.663], [4.756, 3.88, 21.139], [8.571, 7.374, 22.67], [7.419, 2.121, 22.24], [10.404, 1.65, 14.802], [9.028, 4.781, 14.421], [8.775, 2.025, 17.722], [2.171, 2.128, 22.242], [3.475, 0.232, 17.461], [0.875, 3.878, 22.615], [8.893, 9.121, 20.853], [8.612, 7.351, 16.657], [4.853, 5.42, 16.894], [10.01, 7.373, 21.145], [10.006, 3.873, 21.14], [0.922, 9.116, 20.662], [7.421, 5.622, 22.242], [4.504, 2.236, 16.25], [6.246, 8.982, 18.487], [3.323, 7.38, 22.672], [0.388, 2.049, 18.134], [7.543, 7.338, 18.462], [2.361, 5.346, 17.949], [2.062, 9.388, 18.132], [6.17, 9.12, 20.658], [6.129, 7.374, 22.616], [3.644, 3.888, 17.313], [2.379, 2.14, 17.855], [6.125, 3.876, 22.614], [2.171, 5.628, 22.245], [10.402, 0.189, 19.011], [0.918, 2.122, 20.658], [7.304, 3.877, 18.24], [3.638, 0.982, 14.073], [6.169, 5.623, 20.657], [7.462, 9.021, 16.458], [0.919, 5.622, 20.66], [10.316, 3.846, 18.98], [10.07, 5.859, 16.867], [3.317, 0.379, 22.664], [8.891, 2.121, 20.85], [0.28, 0.736, 16.515], [0.88, 7.373, 22.621], [0.875, 0.378, 22.615], [5.001, 0.54, 18.973], [6.181, 5.644, 18.374], [9.976, 8.897, 17.325], [10.007, 0.372, 21.14], [2.708, 8.441, 9.391], [7.379, 9.471, 13.655], [4.784, 9.216, 17.181], [3.149, 0.884, 10.908], [3.325, 7.39, 16.374], [6.97, 3.116, 15.338], [2.707, 9.008, 11.818], [10.291, 3.211, 16.076], [4.353, 7.989, 12.023], [8.191, 0.808, 9.698], [0.436, 4.84, 15.368], [8.85, 7.392, 14.499], [5.352, 9.064, 10.793]]}, "structure_after_r2SCAN": {"cell_angstrom": [10.5, 10.5, 28.0], "elements": "Si O O Si O O Si O O O O O O O O O O O Si Si O Si O O O O Si Si O O Si O O Si Si O Si O Si Si O O O O Si Si O O O O O O O Si Si O O O Si Si Si O O Si O O O Si O O O Si O Hf Hf O Hf O O O Hf O O Hf O O O O O O Hf Hf Hf O O O O Hf O Hf Hf O O Hf Hf O O Hf O Hf Hf O Hf O Hf O Hf O O O O O Hf O O Hf O O O Hf O O O O O O O O O O O Hf O Hf Li Ba O Li Ba O Li O O Li Li O Li", "tags": "1101100101110010011011110110010001000101000001111001001000110110100010101112221221122122211212112222111212211222211211112211221211212112212211121111111111111", "positions_angstrom": [[2.533, 3.355, 13.91], [3.503, 6.736, 9.82], [6.627, 9.704, 5.471], [0.113, 1.148, 11.09], [7.748, 6.246, 12.344], [6.718, 4.893, 7.665], [4.509, 2.993, 8.378], [5.9, 2.895, 9.212], [7.6, 8.615, 7.763], [0.169, 7.182, 18.809], [6.748, 7.224, 10.009], [10.071, 0.043, 10.0], [5.556, 5.339, 5.328], [1.045, 4.351, 5.988], [3.94, 9.807, 9.896], [8.348, 3.036, 8.328], [1.243, 9.675, 5.602], [7.532, 4.72, 10.216], [1.188, 5.228, 12.021], [0.204, 8.68, 6.378], [1.275, 3.977, 13.039], [6.08, 1.648, 15.314], [3.818, 2.856, 13.122], [1.266, 8.563, 10.466], [4.457, 6.346, 7.447], [2.624, 4.29, 15.212], [3.999, 6.556, 11.419], [7.862, 9.688, 6.548], [9.864, 2.401, 6.291], [10.411, 6.11, 12.459], [4.021, 10.445, 8.488], [7.293, 3.114, 5.88], [2.915, 6.08, 5.354], [0.722, 3.146, 9.932], [3.371, 5.82, 8.51], [4.822, 3.277, 6.798], [7.117, 3.914, 8.908], [7.078, 9.803, 10.166], [1.555, 5.878, 6.244], [6.846, 5.953, 11.035], [3.652, 4.265, 8.927], [3.831, 10.454, 5.367], [1.917, 5.953, 7.825], [3.85, 1.557, 8.577], [6.113, 4.17, 6.326], [0.576, 8.792, 18.439], [5.3, 5.558, 11.384], [2.633, 5.975, 12.123], [6.628, 0.772, 16.555], [1.891, 1.73, 6.22], [5.171, 9.845, 7.506], [1.561, 1.852, 10.581], [8.015, 0.734, 7.036], [0.844, 2.901, 6.725], [9.029, 5.958, 13.397], [9.223, 9.119, 5.87], [2.683, 10.059, 7.652], [0.941, 3.118, 8.338], [0.014, 8.971, 9.618], [7.618, 8.492, 9.426], [2.395, 0.167, 6.165], [1.037, 4.614, 10.502], [1.924, 1.888, 14.377], [8.362, 2.306, 6.857], [10.406, 0.79, 12.595], [4.749, 7.971, 5.448], [0.517, 7.113, 5.987], [4.431, 6.442, 5.833], [9.153, 8.119, 9.836], [0.293, 8.938, 7.985], [9.813, 2.516, 10.526], [5.069, 9.499, 5.907], [5.763, 0.714, 14.017], [6.867, 1.573, 18.424], [8.795, -0.236, 16.783], [3.622, 8.774, 20.561], [4.739, 7.026, 20.85], [6.104, 0.023, 22.322], [3.108, 10.084, 15.306], [3.62, 5.28, 20.562], [4.737, 0.025, 20.847], [7.42, 5.481, 16.321], [7.658, -0.289, 18.591], [7.403, 8.768, 21.951], [3.622, 1.777, 20.56], [3.122, 0.01, 12.336], [8.872, 5.272, 20.562], [6.148, 1.769, 20.364], [8.547, 0.019, 22.372], [5.014, 6.997, 18.725], [8.442, 3.746, 16.199], [2.154, 8.773, 21.954], [0.644, 5.274, 18.301], [3.298, 3.527, 22.374], [8.765, 0.267, 14.814], [4.857, 3.498, 18.685], [8.547, 3.517, 22.371], [4.737, 3.528, 20.848], [8.552, 7.021, 22.378], [7.399, 1.768, 21.948], [10.47, 1.326, 14.639], [9.083, 4.584, 14.191], [8.836, 1.71, 17.49], [2.151, 1.775, 21.95], [3.471, -0.132, 17.21], [0.855, 3.525, 22.324], [8.874, 8.768, 20.561], [8.661, 7.048, 16.541], [4.89, 5.09, 16.626], [9.991, 7.02, 20.853], [9.987, 3.52, 20.848], [0.902, 8.764, 20.37], [7.402, 5.27, 21.951], [4.569, 2.045, 15.878], [6.233, 8.682, 18.202], [3.303, 7.027, 22.38], [0.454, 1.721, 17.94], [7.554, 7.025, 18.286], [2.404, 5.01, 17.72], [2.094, 9.028, 17.888], [6.15, 8.767, 20.366], [6.11, 7.021, 22.324], [3.682, 3.568, 17.038], [2.437, 1.801, 17.6], [6.105, 3.524, 22.322], [2.151, 5.276, 21.954], [10.421, -0.157, 18.748], [0.898, 1.769, 20.366], [7.365, 3.574, 18.015], [3.69, 0.847, 13.889], [6.149, 5.27, 20.366], [7.472, 8.711, 16.31], [0.9, 5.269, 20.368], [10.336, 3.519, 18.704], [10.071, 5.501, 16.627], [3.298, 0.026, 22.372], [8.871, 1.768, 20.558], [0.364, 0.415, 16.318], [0.86, 7.02, 22.329], [0.856, 0.025, 22.323], [4.993, 0.168, 18.685], [6.202, 5.33, 18.118], [10.028, 8.592, 17.075], [9.988, 0.019, 20.848], [2.687, 8.457, 9.402], [7.253, 9.104, 13.652], [4.787, 8.883, 16.847], [3.216, 0.945, 10.85], [3.328, 7.014, 16.112], [7.1, 2.852, 15.069], [2.597, 8.903, 11.844], [10.339, 2.917, 15.827], [4.384, 7.952, 12.036], [8.152, 0.789, 9.796], [0.443, 4.548, 15.094], [8.924, 7.208, 14.431], [5.298, 9.184, 10.895]]}, "run_times": ["melt and quench of 2 cells with the learned potential PET-MAD, 64 runs (157 atoms): 1,957 to 4,808 s each on 4 vCPUs (AMD EPYC, Intel Xeon).", "r²SCAN relaxation, 126 runs (157 atoms): 85 to 944 s each on 16 vCPUs (AMD EPYC, Intel Xeon).", "HSE06 single point, 4 runs (157 atoms): 383 to 562 s each on 16 vCPUs (AMD EPYC)."]}